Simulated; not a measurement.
{"formula": "LaPb3", "space_group": "Pm-3m", "property": "optical response and colour of a metal", "method": {"name": "r²SCAN", "program": "dft", "known_error": "In our tests on 21 metals, its reflectance near 633 nm missed the measured one by 4 percentage points in the median, but by 19 to 28 in copper, TiN and AuAl₂, and in an earlier test by 38 in VN."}, "notes": ["The spectrum is that of independent particles, without local fields or spin–orbit coupling. The free electrons' damping isn't calculated, but taken as 0.1 eV. The transitions between bands are smeared by 0.1 eV, and their lifetimes, which would smooth peaks and dips, are left out.", "A reflectance is a flat surface's at normal incidence, and the colour is that of its mirror reflection in daylight. They and ε are means over polarisations. The film is free-standing and has that mean ε, and the sunlight is AM1.5G. The sphere is far smaller than the wavelength, and a value for a range is a mean over photon energy.", "r²SCAN misplaces the f levels of La, so the transitions from or to them are unreliable.", "The lowest plasmon is taken as the first energy at which ε₁ rises through zero with an ε₂ under 2, or under 5 if that zero is sharp. The strongest peak of energy loss can lie far higher. Over 8 eV ε₁ often grazes zero, so the plasmon can be many eV wide, and another zero could have counted. Its energy hasn't been tested against measurement."], "caution": "The crystal's structure or ground state is in some doubt; see the notes after the results.", "structure": {"cell": {"a": 4.948}, "sites": [["La", "1a", 0, 0, 0], ["Pb", "3c", 0, 0.5, 0.5]], "relaxed_in": "r²SCAN", "starting_structure": "a measured one from the Crystallography Open Database"}, "values": {"unscreened_plasma_energy_of_free_electrons_eV": 6.57, "lowest_plasmon_eV": 12.63, "interband_onset_eV": null, "reflectance_percent": {"450 nm": 66, "550 nm": 71, "633 nm": 72, "650 nm": 72}, "permittivity_at_633_nm": {"ε1": -17, "ε2": 22}, "interband_ε2": {"0.5 eV": 61, "0.75 eV": 48, "1 eV": 36, "1.25 eV": 41, "1.5 eV": 32, "2 eV": 20, "3 eV": 11, "5 eV": 5.9}, "plasmonic_quality_−ε1/ε2_at_633_nm": 0.77, "colour_CIELAB": {"L*": 87, "a*": 0, "b*": 4, "C*": 4}, "sunlight_absorbed_by_an_opaque_piece_percent": 27, "daylight_through_a_10_nm_film_percent": 21, "absorption_of_a_small_sphere_in_water_um2_per_um3": {"400 to 700 nm": 14, "700 to 1350 nm": 3.1}, "mean_interband_ε2_from_800_to_2500_nm": 43}, "ground_state": {"method": "r²SCAN", "program": "dft", "energy_above_hull_meV_per_atom": 0, "magnetic_order": "none"}, "notes_on_the_results": {"notes": ["With the transitions between bands, the lowest plasmon lies at 12.63 eV, where the mean ε₁ rises through zero and ε₂, with the free electrons' part, is 0.47.", "The mean ε₂ of the transitions between bands is already over 1 at 0.3 eV, the lowest energy that is looked at, so no onset is given. A clear window, in which it stays under 1 just above the plasmon, is looked for only where the plasmon lies under 5 eV.", "The absorption of a small sphere of it in water has no strong, clear peak between 0.5 and 5 eV, but rises to 85 μm² per μm³ by 5 eV. The sphere's plasmon needs ε₁ near −3.5 and a small ε₂.", "The remaining notes are on the crystal's structure and ground state.", "Spin–orbit coupling takes the ground state's density of states at the Fermi level from 0.74 to 0.94 per eV per atom. So large a change may come from a sharp peak, and is then unreliable."]}, "run_times": {"this_property": ["r²SCAN single point with independent-particle optics (4 atoms, 500 k-points, 46 empty bands): 80 s on 4 vCPUs (AMD EPYC)."]}}